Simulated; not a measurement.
{"fragment": "Al(C2H5)2F", "formula": "AlC4H10F", "face": "NiAl(100)", "about": "Part of a network of reactions for the thermal atomic layer deposition of NiAl on itself. The slab was cut from the crystal at rev-vdW-DF2's lattice (a = 2.881 Å), and is 8.6 Å thick, with its lowest 57% of atoms held and Al outermost. In rev-vdW-DF2 its surface energy is 26% above that of the lowest face that was tried, (110), at chemical potentials midway between those of the film's equilibria with its two neighbouring solids. In rev-vdW-DF2's tests of this slab with Cl, CO and an adatom, a finer k-mesh than the energies' moved an energy of adsorption by up to 0.02 eV (1.4%), a wider cell (where the site was the same) by 0.007 eV (0.4%), and more held layers by 0.03 eV (1.9%), where the percentages are of those energies' mean size.", "method": "Plane-wave PAW DFT. rev-vdW-DF2 made the structures and vibrations, from starts that learned potentials proposed, and r²SCAN+rVV10, optB88-vdW and RPBE are single points on those structures. optB88-vdW is close kin to rev-vdW-DF2, so their agreement shows little, and RPBE has no dispersion, so it binds large fragments too weakly. A star marks what is adsorbed. Each fragment is alone in its cell on a clean face, where a film that grows is crowded and rough. Energies are electronic, with no zero-point energy unless they say so. The slab is Al48Ni36, with its lowest 48 atoms held, in a cell of 1.00 nm² by 27.5 Å, with a dipole correction. Its k-mesh is 2×2 shifted for structures and 3×3 shifted for energies, which are extrapolated from a Gaussian smearing of 0.2 eV. Each energy had a search for lower electronic states. rev-vdW-DF2's also tested for a magnet, and the other methods have spin only where it found one. Free molecules and solids were relaxed in rev-vdW-DF2 too, in cells and meshes of their own, and each method has one cutoff for them and the slab. Atoms count as bonded within 1.22 times the sum of their covalent radii plus 0.1 Å, and hollows of different stacking aren't told apart. Wavenumbers are with the slab held still, so by the reduced mass the stretch of a bond to one of its atoms is too low, by up to about half where that atom is much the lighter.", "search": "The learned potential PET-MAD relaxed 112 starts, which were made by docking it at random sites. It then tried 96 changes to the lowest. Another learned potential relaxed 144 more starts. DFT relaxed 5 of the proposed structures.", "known_errors": ["Against 9 binding energies of H, O and small molecules on Ru, Rh and Ir, derived from measurements, the mean absolute error was 0.33 eV (29% of the mean size) in rev-vdW-DF2, 0.49 (43%) in r²SCAN+rVV10, 0.33 (29%) in optB88-vdW and 0.29 (25%) in RPBE. In rev-vdW-DF2, all of them were too strong. RPBE's error is mostly that of NH₃ and two alkanes, which it binds too weakly or not at all. In rev-vdW-DF2, 7 differences between them of over 0.2 eV (0.61 on average) were 25% off, and 100% had the right sign. So rev-vdW-DF2 missed our pass mark (0.2 eV and 25%, with differences under 50% off and 85% right in sign). Trends between faces are barely tested. No measured case had a halogen, a precursor or a large ligand, or was on Mo or a compound.", "In all 26 whole reactions that were checked against tabulated enthalpies (of metal halides, carbonyls and RuO₄), all four methods put the way from the gaseous precursor to the film too far uphill, by a mean 1.6 to 1.9 eV a molecule (47% to 57% of the mean size). Their spread doesn't show this error, and how it's shared among the steps is unknown.", "A random 75 early fragments were searched again, about three times as hard and from another seed. In rev-vdW-DF2 that found a state over 0.1 eV lower (3% of a mean formation energy) in 6 of them, by at most 0.8 eV. The larger ones among them had had about 50 to 65 starts on PET-MAD, where later ones have 112."], "first_starts_that_became_something_else_on_PET-MAD": {"Al(C2H5)F* + C2H5*": 27, "AlF* + 2 C2H5*": 1}, "adsorption_energy_eV": {"reaction": "Al(C2H5)2F(g) → Al(C2H5)2F*", "rev-vdW-DF2": -2.12, "r²SCAN+rVV10": -2.43, "optB88-vdW": -2.16, "RPBE": -1.09, "range": "1.34 eV, 69% of their mean size (0.31 eV without RPBE)", "signs": "agree"}, "formation_energy_eV": {"reaction": "Al(solid) + 4 CH4(g) + HF(g) → Al(C2H5)2F* + 3.5 H2(g)", "rev-vdW-DF2": -0.61, "r²SCAN+rVV10": -0.61, "optB88-vdW": -0.9, "RPBE": 0.85, "range": "1.75 eV, 236% of their mean size (0.29 eV without RPBE)", "signs": "differ, but only by RPBE's"}, "desorption": {"about": "Whole, by detailed balance with an ideal gas, assuming that every collision sticks with no barrier, on 15 sites a nm². It may react sooner. The adsorbate's atoms vibrate harmonically on a rigid slab, with imaginary modes and those under 50 cm⁻¹ raised to that, which understates the entropy of what is loosely bound.", "°C": [200, 300, 400], "rev-vdW-DF2_zero_point_change_on_adsorbing_eV": 0.0, "free_energy_of_adsorption_at_10_Pa_eV": {"rev-vdW-DF2": [-0.69, -0.4, -0.11], "r²SCAN+rVV10": [-1.0, -0.71, -0.43], "optB88-vdW": [-0.73, -0.44, -0.15], "RPBE": [0.34, 0.63, 0.92]}, "log10_rate_constant_per_s": {"rev-vdW-DF2": [-3.5, 0.3, 3.0], "r²SCAN+rVV10": [-6.8, -2.4, 0.6], "optB88-vdW": [-3.9, 0.0, 2.7], "RPBE": [7.6, 9.4, 10.7], "range": [14.4, 11.8, 10.1], "range_without_RPBE": [3.3, 2.7, 2.4]}}, "in_rev-vdW-DF2": {"bonded": "Al to 4 Al; C to 1 Al; F to 1 Al", "bonds_to_the_slab_Å": {"Al1–Al(s)": [2.69, 2.84, 2.98, 3.1], "C2–Al(s)": [2.22], "F16–Al(s)": [1.83]}, "own_bonds_Å": {"Al1–C2": 2.19, "C2–C5": 1.53, "Al1–C9": 1.97, "C9–C12": 1.54, "Al1–F16": 1.89}, "bader_charge_e": -0.98, "bader_charges_e": {"Al1": 1.55, "C2": -0.86, "C5": 0.03, "C9": -0.64, "C12": 0.03, "F16": -0.97}, "work_function_eV": {"clean": 4.22, "with_it": 4.01}, "largest_move_of_a_slab_atom_Å": 0.12, "wavenumbers_cm-1": "21 59 76 84 99 114 130 145 176 194 210 247 274 294 363 391 403 484 588 614 872 895 930 944 978 981 1165 1173 1191 1210 1356 1363 1365 1393 1429 1439 1440 1454 2814 2866 2913 2915 2915 2948 2969 2974 2976 3005", "structure_Å": "Al1 0.00 0.00 2.08; C2 -0.31 2.15 2.32; H3 -0.87 3.02 1.91; H4 -1.11 1.73 2.96; C5 0.84 2.70 3.17; H6 1.61 3.18 2.55; H7 1.35 1.91 3.75; H8 0.48 3.45 3.89; C9 -0.16 -0.74 3.90; H10 0.33 -0.07 4.63; H11 0.43 -1.68 3.93; C12 -1.61 -1.02 4.31; H13 -2.10 -1.72 3.61; H14 -2.22 -0.10 4.32; H15 -1.68 -1.46 5.32; F16 1.85 0.24 1.80; Al(s) -0.20 2.03 0.10; Al(s) -1.72 -0.44 0.07; Al(s) 0.56 -2.02 -0.04; Al(s) 2.27 0.41 0.02"}, "doubts": ["Some of these results are doubtful; see the notes after them."], "notes_on_the_results": {"doubts": ["In DFT 4 of its 5 starts didn't stay whole, and the lowest of those became Al(C2H5)F* + C2H5*, so this minimum may be a high and short-lived one, whose energy is no guide to how strongly the face binds it."]}, "run_times": ["a search for a fragment's poses with the learned potential PET-MAD (100 atoms): 1,598 s on 16 vCPUs (Intel Xeon).", "relaxations with a learned potential, and not DFT (100 atoms): 32 s on one shared H100.", "rev-vdW-DF2 relaxation of a slab, 6 runs (84 to 100 atoms): 53 to 601 s each on 16 vCPUs (AMD EPYC, Intel Xeon).", "rev-vdW-DF2 single point on a slab, with a search for lower electronic states, 3 runs (84 to 100 atoms): 37 to 540 s each on 16 vCPUs (AMD EPYC, Intel Xeon).", "r²SCAN+rVV10 single point on a slab, with a search for lower electronic states, 2 runs (84 to 100 atoms): 130 to 307 s each on 16 vCPUs (AMD EPYC, Intel Xeon).", "optB88-vdW single point on a slab, with a search for lower electronic states, 2 runs (84 to 100 atoms): 72 to 73 s each on 16 vCPUs (AMD EPYC, Intel Xeon).", "RPBE single point on a slab, with a search for lower electronic states, 2 runs (84 to 100 atoms): 44 to 53 s each on 16 vCPUs (Intel Xeon).", "rev-vdW-DF2 force constants of an adsorbate by finite differences in the DFT code, 3 runs (100 atoms): 540 to 811 s each on 16 vCPUs (AMD EPYC, Intel Xeon)."]}